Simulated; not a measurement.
{"material": "amorphous Lu₀.₆B₀.₄O₁.₅ on GaN", "family": "amorphous insulators on GaN and silicon carbide", "design": {"channel": "GaN", "host": "Lu", "guest": "B", "share": 0.4, "nitrogen": 0}, "what": "one periodic stack of amorphous Lu₀.₆B₀.₄O₁.₅ and GaN(0001), with two interfaces", "formula": "Ga120Lu28B18H18N120O78", "method": "Quenched from the melt with the learned potential PET-MAD, and partly relaxed in r²SCAN with the channel's inner planes held. The barriers use this stack's line-up, HSE06 edges for the channel, and dielectric-dependent PBE0 edges for the vibrating glass. The channel is two mirrored halves, whose backs are capped with hydrogen and face each other across a gap.", "check_against_measurements": {"summary": "Barriers for holes were compared with 18 photoemission values from three groups, mostly of simple oxides on GaN. A change of insulator within one group's values was 0.63 eV off, against 1.03 eV for predicting no change, but among the metal oxides alone it was hardly better than predicting no change. Barriers for electrons failed the same check (1.6 eV off, no better than no change), and oxynitrides, the interface's own dipole and the other properties are unchecked.", "properties": {"barrier for holes": {"bar": "missed, with an error in a change of 0.63 eV, where 0.5 was allowed and predicting no change gives 1.03", "least_change_taken_as_resolved": "0.65 eV"}}, "failed": {"barrier for electrons": "an error in a change of 1.63 eV, against a bar of 0.50 and 1.60 for predicting no change"}}, "known_limit": "Against 12 measured cases on GaN and SiC, ten of this method's conduction edges were within about 0.8 eV, as often high as low. MgO's was about 3 eV too low, and that of an oxide of Al and Ti 1.5 eV too high. So a change in the barrier for electrons between insulators was no better than predicting none.", "caveats": ["By our own rule, a cell is partly crystallised if its cations' strongest Bragg peak is over half a perfect crystal's. Glassy ones have 0.15 to 0.4 of it, and some lie between.", "The hybrid's gaps of these glasses can miss those of real films by about 2 eV either way. Silica's is 9.9 eV against a measured 8.9 (Afanas'ev and Stesmans, 2000), and MgO's barriers on GaN are 2.3 eV for holes and 0.1 for electrons, against a measured 1.2 and 2.8 (Supardan and colleagues, 2019)."], "quench_ps": 13.8, "partly_crystallised": false, "strongest_bragg_peak_of_the_cations": 0.173, "barriers_ev": {"electrons": 2.989, "holes": 0.646}, "r2scan_gap_at_one_k_point_ev": 1.557, "largest_force_left_ev_angstrom": 0.349, "structure_from_learned_potential": {"lattice_angstrom": [[9.567, 5.524, 0.0], [-9.567, 5.524, 0.0], [0.0, 0.0, 45.117]], "sites_fractional": [["Ga", 0.0042, 0.5078, 0.6233], ["Ga", 0.1714, 0.8418, 0.6243], ["Ga", 0.9993, 0.0012, 0.6211], ["Ga", 0.1661, 0.3398, 0.6207], ["Ga", 0.336, 0.6715, 0.6201], ["Ga", 0.3391, 0.1719, 0.6218], ["Ga", 0.5005, 0.5022, 0.6204], ["Ga", 0.6642, 0.8318, 0.6206], ["Ga", 0.5054, 0.0029, 0.6235], ["Ga", 0.6705, 0.3433, 0.62], ["Ga", 0.836, 0.6654, 0.6196], ["Ga", 0.8347, 0.1714, 0.6139], ["N", 0.1714, 0.6756, 0.6082], ["N", 0.3391, 0.0054, 0.6083], ["N", 0.1687, 0.1706, 0.6083], ["N", 0.3341, 0.503, 0.6066], ["N", 0.5022, 0.8374, 0.6069], ["N", 0.501, 0.3376, 0.6068], ["N", 0.6694, 0.6682, 0.607], ["N", 0.8302, 0.0006, 0.6076], ["N", 0.668, 0.173, 0.6078], ["N", 0.8396, 0.5024, 0.606], ["N", 0.0021, 0.8355, 0.6078], ["N", 0.0002, 0.3386, 0.6066], ["Ga", 0.1672, 0.6685, 0.5647], ["Ga", 0.3336, 0.0, 0.565], ["Ga", 0.1676, 0.1673, 0.5646], ["Ga", 0.3336, 0.5005, 0.5637], ["Ga", 0.4999, 0.8341, 0.5639], ["Ga", 0.4994, 0.3336, 0.5637], ["Ga", 0.667, 0.6664, 0.5638], ["Ga", 0.833, 0.9983, 0.5632], ["Ga", 0.6645, 0.1669, 0.5636], ["Ga", 0.8348, 0.5002, 0.5636], ["Ga", 0.0012, 0.8333, 0.5644], ["Ga", 0.0018, 0.3362, 0.5631], ["N", 0.0, 0.5, 0.5501], ["N", 0.1667, 0.8333, 0.5501], ["N", 0.0, 0.0, 0.5501], ["N", 0.1667, 0.3333, 0.5501], ["N", 0.3333, 0.6667, 0.5501], ["N", 0.3333, 0.1667, 0.5501], ["N", 0.5, 0.5, 0.5501], ["N", 0.6667, 0.8333, 0.5501], ["N", 0.5, 0.0, 0.5501], ["N", 0.6667, 0.3333, 0.5501], ["N", 0.8333, 0.6667, 0.5501], ["N", 0.8333, 0.1667, 0.5501], ["Ga", 0.0, 0.5, 0.5068], ["Ga", 0.1667, 0.8333, 0.5068], ["Ga", 0.0, 0.0, 0.5068], ["Ga", 0.1667, 0.3333, 0.5068], ["Ga", 0.3333, 0.6667, 0.5068], ["Ga", 0.3333, 0.1667, 0.5068], ["Ga", 0.5, 0.5, 0.5068], ["Ga", 0.6667, 0.8333, 0.5068], ["Ga", 0.5, 0.0, 0.5068], ["Ga", 0.6667, 0.3333, 0.5068], ["Ga", 0.8333, 0.6667, 0.5068], ["Ga", 0.8333, 0.1667, 0.5068], ["N", 0.1667, 0.6667, 0.4926], ["N", 0.3333, 1.0, 0.4926], ["N", 0.1667, 0.1667, 0.4926], ["N", 0.3333, 0.5, 0.4926], ["N", 0.5, 0.8333, 0.4926], ["N", 0.5, 0.3333, 0.4926], ["N", 0.6667, 0.6667, 0.4926], ["N", 0.8333, 1.0, 0.4926], ["N", 0.6667, 0.1667, 0.4926], ["N", 0.8333, 0.5, 0.4926], ["N", 0.0, 0.8333, 0.4926], ["N", 1.0, 0.3333, 0.4926], ["Ga", 0.1667, 0.6667, 0.4492], ["Ga", 0.3333, 1.0, 0.4492], ["Ga", 0.1667, 0.1667, 0.4492], ["Ga", 0.3333, 0.5, 0.4492], ["Ga", 0.5, 0.8333, 0.4492], ["Ga", 0.5, 0.3333, 0.4492], ["Ga", 0.6667, 0.6667, 0.4492], ["Ga", 0.8333, 1.0, 0.4492], ["Ga", 0.6667, 0.1667, 0.4492], ["Ga", 0.8333, 0.5, 0.4492], ["Ga", 0.0, 0.8333, 0.4492], ["Ga", 1.0, 0.3333, 0.4492], ["N", 0.0, 0.5, 0.435], ["N", 0.1667, 0.8333, 0.435], ["N", 0.0, 0.0, 0.435], ["N", 0.1667, 0.3333, 0.435], ["N", 0.3333, 0.6667, 0.435], ["N", 0.3333, 0.1667, 0.435], ["N", 0.5, 0.5, 0.435], ["N", 0.6667, 0.8333, 0.435], ["N", 0.5, 0.0, 0.435], ["N", 0.6667, 0.3333, 0.435], ["N", 0.8333, 0.6667, 0.435], ["N", 0.8333, 0.1667, 0.435], ["Ga", 0.0, 0.5, 0.3916], ["Ga", 0.1667, 0.8333, 0.3916], ["Ga", 0.0, 0.0, 0.3916], ["Ga", 0.1667, 0.3333, 0.3916], ["Ga", 0.3333, 0.6667, 0.3916], ["Ga", 0.3333, 0.1667, 0.3916], ["Ga", 0.5, 0.5, 0.3916], ["Ga", 0.6667, 0.8333, 0.3916], ["Ga", 0.5, 0.0, 0.3916], ["Ga", 0.6667, 0.3333, 0.3916], ["Ga", 0.8333, 0.6667, 0.3916], ["Ga", 0.8333, 0.1667, 0.3916], ["N", 0.1667, 0.6667, 0.3774], ["N", 0.3333, 1.0, 0.3774], ["N", 0.1667, 0.1667, 0.3774], ["N", 0.3333, 0.5, 0.3774], ["N", 0.5, 0.8333, 0.3774], ["N", 0.5, 0.3333, 0.3774], ["N", 0.6667, 0.6667, 0.3774], ["N", 0.8333, 1.0, 0.3774], ["N", 0.6667, 0.1667, 0.3774], ["N", 0.8333, 0.5, 0.3774], ["N", 0.0, 0.8333, 0.3774], ["N", 1.0, 0.3333, 0.3774], ["H", 0.3333, 1.0, 0.3548], ["H", 0.1667, 0.1667, 0.3548], ["H", 0.3333, 0.5, 0.3548], ["H", 0.5, 0.8333, 0.3548], ["H", 0.6667, 0.6667, 0.3548], ["H", 0.6667, 0.1667, 0.3548], ["H", 0.8333, 0.5, 0.3548], ["H", 0.0, 0.8333, 0.3548], ["H", 1.0, 0.3333, 0.3548], ["Ga", 0.9953, 0.4941, 0.9986], ["Ga", 0.1704, 0.8369, 0.0058], ["Ga", 0.9974, 0.0044, 0.0008], ["Ga", 0.1659, 0.3233, 0.9994], ["Ga", 0.3254, 0.668, 0.0004], ["Ga", 0.3349, 0.1631, 0.9999], ["Ga", 0.4936, 0.5004, 0.9989], ["Ga", 0.6653, 0.8371, 0.9995], ["Ga", 0.5027, 0.0077, 0.0018], ["Ga", 0.6639, 0.3404, 0.9996], ["Ga", 0.835, 0.6707, 0.9991], ["Ga", 0.8279, 0.1663, 0.0023], ["N", 0.1577, 0.6608, 0.0153], ["N", 0.3375, 0.0026, 0.0168], ["N", 0.1682, 0.1628, 0.015], ["N", 0.3263, 0.4998, 0.0129], ["N", 0.4955, 0.8342, 0.0132], ["N", 0.4974, 0.3369, 0.014], ["N", 0.6642, 0.667, 0.013], ["N", 0.8303, 0.0011, 0.0152], ["N", 0.6665, 0.176, 0.0154], ["N", 0.8344, 0.503, 0.0131], ["N", 0.9997, 0.8374, 0.0141], ["N", 0.0009, 0.3307, 0.0131], ["Ga", 0.1653, 0.6646, 0.0583], ["Ga", 0.3349, 0.0017, 0.0591], ["Ga", 0.1673, 0.1662, 0.0578], ["Ga", 0.3326, 0.4997, 0.057], ["Ga", 0.4996, 0.8333, 0.0573], ["Ga", 0.4998, 0.3339, 0.0573], ["Ga", 0.6661, 0.6663, 0.0568], ["Ga", 0.8329, 0.9998, 0.0581], ["Ga", 0.6667, 0.1685, 0.0583], ["Ga", 0.8338, 0.5004, 0.057], ["Ga", 0.9989, 0.8338, 0.0579], ["Ga", 0.0009, 0.3335, 0.0572], ["N", 0.0, 0.5, 0.0718], ["N", 0.1667, 0.8333, 0.0718], ["N", 0.0, 0.0, 0.0718], ["N", 0.1667, 0.3333, 0.0718], ["N", 0.3333, 0.6667, 0.0718], ["N", 0.3333, 0.1667, 0.0718], ["N", 0.5, 0.5, 0.0718], ["N", 0.6667, 0.8333, 0.0718], ["N", 0.5, 0.0, 0.0718], ["N", 0.6667, 0.3333, 0.0718], ["N", 0.8333, 0.6667, 0.0718], ["N", 0.8333, 0.1667, 0.0718], ["Ga", 0.0, 0.5, 0.1151], ["Ga", 0.1667, 0.8333, 0.1151], ["Ga", 0.0, 0.0, 0.1151], ["Ga", 0.1667, 0.3333, 0.1151], ["Ga", 0.3333, 0.6667, 0.1151], ["Ga", 0.3333, 0.1667, 0.1151], ["Ga", 0.5, 0.5, 0.1151], ["Ga", 0.6667, 0.8333, 0.1151], ["Ga", 0.5, 0.0, 0.1151], ["Ga", 0.6667, 0.3333, 0.1151], ["Ga", 0.8333, 0.6667, 0.1151], ["Ga", 0.8333, 0.1667, 0.1151], ["N", 0.1667, 0.6667, 0.1293], ["N", 0.3333, 1.0, 0.1293], ["N", 0.1667, 0.1667, 0.1293], ["N", 0.3333, 0.5, 0.1293], ["N", 0.5, 0.8333, 0.1293], ["N", 0.5, 0.3333, 0.1293], ["N", 0.6667, 0.6667, 0.1293], ["N", 0.8333, 1.0, 0.1293], ["N", 0.6667, 0.1667, 0.1293], ["N", 0.8333, 0.5, 0.1293], ["N", 0.0, 0.8333, 0.1293], ["N", 1.0, 0.3333, 0.1293], ["Ga", 0.1667, 0.6667, 0.1727], ["Ga", 0.3333, 1.0, 0.1727], ["Ga", 0.1667, 0.1667, 0.1727], ["Ga", 0.3333, 0.5, 0.1727], ["Ga", 0.5, 0.8333, 0.1727], ["Ga", 0.5, 0.3333, 0.1727], ["Ga", 0.6667, 0.6667, 0.1727], ["Ga", 0.8333, 1.0, 0.1727], ["Ga", 0.6667, 0.1667, 0.1727], ["Ga", 0.8333, 0.5, 0.1727], ["Ga", 0.0, 0.8333, 0.1727], ["Ga", 1.0, 0.3333, 0.1727], ["N", 0.0, 0.5, 0.1869], ["N", 0.1667, 0.8333, 0.1869], ["N", 0.0, 0.0, 0.1869], ["N", 0.1667, 0.3333, 0.1869], ["N", 0.3333, 0.6667, 0.1869], ["N", 0.3333, 0.1667, 0.1869], ["N", 0.5, 0.5, 0.1869], ["N", 0.6667, 0.8333, 0.1869], ["N", 0.5, 0.0, 0.1869], ["N", 0.6667, 0.3333, 0.1869], ["N", 0.8333, 0.6667, 0.1869], ["N", 0.8333, 0.1667, 0.1869], ["Ga", 0.0, 0.5, 0.2303], ["Ga", 0.1667, 0.8333, 0.2303], ["Ga", 0.0, 0.0, 0.2303], ["Ga", 0.1667, 0.3333, 0.2303], ["Ga", 0.3333, 0.6667, 0.2303], ["Ga", 0.3333, 0.1667, 0.2303], ["Ga", 0.5, 0.5, 0.2303], ["Ga", 0.6667, 0.8333, 0.2303], ["Ga", 0.5, 0.0, 0.2303], ["Ga", 0.6667, 0.3333, 0.2303], ["Ga", 0.8333, 0.6667, 0.2303], ["Ga", 0.8333, 0.1667, 0.2303], ["N", 0.1667, 0.6667, 0.2444], ["N", 0.3333, 1.0, 0.2444], ["N", 0.1667, 0.1667, 0.2444], ["N", 0.3333, 0.5, 0.2444], ["N", 0.5, 0.8333, 0.2444], ["N", 0.5, 0.3333, 0.2444], ["N", 0.6667, 0.6667, 0.2444], ["N", 0.8333, 1.0, 0.2444], ["N", 0.6667, 0.1667, 0.2444], ["N", 0.8333, 0.5, 0.2444], ["N", 0.0, 0.8333, 0.2444], ["N", 1.0, 0.3333, 0.2444], ["H", 0.3333, 1.0, 0.2671], ["H", 0.1667, 0.1667, 0.2671], ["H", 0.3333, 0.5, 0.2671], ["H", 0.5, 0.8333, 0.2671], ["H", 0.6667, 0.6667, 0.2671], ["H", 0.6667, 0.1667, 0.2671], ["H", 0.8333, 0.5, 0.2671], ["H", 0.0, 0.8333, 0.2671], ["H", 1.0, 0.3333, 0.2671], ["O", 0.8412, 0.4705, 0.9194], ["O", 0.4595, 0.1965, 0.7228], ["O", 0.5549, 0.5292, 0.7354], ["B", 0.0882, 0.148, 0.9411], ["O", 0.8569, 0.4625, 0.7787], ["Lu", 0.1795, 0.7765, 0.7491], ["O", 0.0111, 0.1836, 0.9198], ["O", 0.8396, 0.6417, 0.6606], ["O", 0.3675, 0.9022, 0.7249], ["O", 0.7818, 0.674, 0.7844], ["B", 0.4943, 0.6594, 0.6649], ["O", 0.5208, 0.4365, 0.8525], ["O", 0.1641, 0.0939, 0.9232], ["O", 0.4726, 0.5014, 0.958], ["O", 0.9084, 0.0847, 0.7234], ["B", 0.0274, 0.08, 0.7334], ["O", 0.2715, 0.1096, 0.8672], ["O", 0.1467, 0.3453, 0.6609], ["O", 0.213, 0.8477, 0.9658], ["O", 0.9496, 0.5487, 0.8503], ["O", 0.4956, 0.9332, 0.7931], ["O", 0.1009, 0.8288, 0.8403], ["O", 0.3533, 0.1951, 0.6632], ["B", 0.1811, 0.9868, 0.7881], ["O", 0.1786, 0.2833, 0.9586], ["O", 0.6572, 0.2277, 0.7875], ["O", 0.5281, 0.0116, 0.6631], ["Lu", 0.5981, 0.5629, 0.8079], ["Lu", 0.6744, 0.8872, 0.7053], ["Lu", 0.7949, 0.6449, 0.7397], ["B", 0.0329, 0.8655, 0.8604], ["Lu", 0.316, 0.2338, 0.7539], ["O", 0.3684, 0.6592, 0.6618], ["Lu", 0.6124, 0.0902, 0.8246], ["O", 0.4341, 0.361, 0.7888], ["B", 0.2021, 0.4151, 0.8262], ["O", 0.5548, 0.7096, 0.8972], ["O", 0.8253, 0.8446, 0.9105], ["Lu", 0.3921, 0.7163, 0.8015], ["Lu", 0.2015, 0.4635, 0.9298], ["O", 0.3148, 0.9218, 0.8798], ["Lu", 0.5046, 0.3836, 0.6976], ["O", 0.1252, 0.3633, 0.801], ["O", 0.5424, 0.7015, 0.8338], ["Lu", 0.0395, 0.4478, 0.7693], ["Lu", 0.3705, 0.9838, 0.9265], ["Lu", 0.7976, 0.0148, 0.9255], ["B", 0.6677, 0.1328, 0.949], ["B", 0.6189, 0.1937, 0.8967], ["O", 0.0286, 0.5258, 0.6624], ["Lu", 0.5088, 0.063, 0.7549], ["O", 0.784, 0.0379, 0.8253], ["O", 0.4988, 0.188, 0.9066], ["O", 0.043, 0.471, 0.9056], ["B", 0.3307, 0.0274, 0.8618], ["O", 0.988, 0.0265, 0.9597], ["O", 0.095, 0.0335, 0.7153], ["B", 0.9595, 0.4664, 0.928], ["O", 0.8959, 0.2081, 0.7666], ["O", 0.3195, 0.6471, 0.8955], ["O", 0.9786, 0.2009, 0.8514], ["B", 0.7372, 0.3695, 0.7938], ["O", 0.4196, 0.0706, 0.8375], ["O", 0.8465, 0.6923, 0.9584], ["B", 0.5069, 0.6203, 0.7422], ["O", 0.3603, 0.1466, 0.9609], ["O", 0.5393, 0.0538, 0.961], ["O", 0.7392, 0.4972, 0.7035], ["B", 0.453, 0.7521, 0.9036], ["Lu", 0.9821, 0.8331, 0.6878], ["Lu", 0.1776, 0.5213, 0.6876], ["O", 0.2965, 0.3768, 0.902], ["O", 0.2421, 0.3313, 0.8415], ["Lu", 0.1309, 0.6853, 0.8753], ["O", 0.1808, 0.8796, 0.6644], ["Lu", 0.3755, 0.0193, 0.6875], ["O", 0.6895, 0.1586, 0.9184], ["O", 0.1296, 0.5487, 0.7304], ["O", 0.1769, 0.6563, 0.787], ["Lu", 0.6595, 0.6757, 0.937], ["O", 0.77, 0.0241, 0.8771], ["O", 0.2551, 0.5491, 0.8358], ["O", 0.6628, 0.3681, 0.9582], ["O", 0.2944, 0.3287, 0.7134], ["O", 0.6727, 0.2349, 0.8693], ["O", 0.3029, 0.0349, 0.7708], ["Lu", 0.414, 0.3104, 0.9312], ["O", 0.0047, 0.7297, 0.7244], ["Lu", 0.4038, 0.5329, 0.8668], ["O", 0.0001, 0.4652, 0.957], ["Lu", 0.3834, 0.2463, 0.8286], ["O", 0.1583, 0.7408, 0.923], ["B", 0.8319, 0.1251, 0.7433], ["O", 0.4779, 0.6341, 0.7715], ["O", 0.7812, 0.666, 0.8444], ["Lu", 0.9406, 0.6689, 0.8124], ["Lu", 0.0042, 0.1388, 0.8039], ["O", 0.6689, 0.3914, 0.6589], ["O", 0.2723, 0.6629, 0.9591], ["O", 0.5008, 0.7041, 0.7203], ["O", 0.4967, 0.5353, 0.6622], ["B", 0.8461, 0.0945, 0.8529], ["B", 0.2081, 0.7367, 0.9499], ["O", 0.6944, 0.0603, 0.7351], ["Lu", 0.7404, 0.4688, 0.8651], ["O", 0.9796, 0.9544, 0.8558], ["B", 0.7183, 0.4438, 0.9332], ["O", 0.0175, 0.7995, 0.8875], ["O", 0.0857, 0.1373, 0.7594], ["Lu", 0.1256, 0.1733, 0.88], ["O", 0.1769, 0.088, 0.8056], ["O", 0.0776, 0.8548, 0.7823], ["O", 0.6729, 0.8495, 0.9593], ["O", 0.6949, 0.4169, 0.8171], ["O", 0.9854, 0.0026, 0.6609], ["O", 0.8007, 0.805, 0.7136], ["B", 0.7615, 0.5117, 0.6742], ["O", 0.7897, 0.1577, 0.962], ["Lu", 0.169, 0.1863, 0.6799], ["Lu", 0.7412, 0.8155, 0.8633], ["Lu", 0.0095, 0.8566, 0.9313], ["O", 0.488, 0.8744, 0.9157], ["O", 0.641, 0.4796, 0.9146], ["O", 0.6185, 0.7867, 0.6613]]}, "structure_after_r2scan": {"lattice_angstrom": [[9.567, 5.524, 0.0], [-9.567, 5.524, 0.0], [0.0, 0.0, 45.117]], "sites_fractional": [["Ga", 0.006, 0.5045, 0.6242], ["Ga", 0.1711, 0.8393, 0.6246], ["Ga", 0.9943, 0.9948, 0.6224], ["Ga", 0.1639, 0.3332, 0.6204], ["Ga", 0.3366, 0.6677, 0.6226], ["Ga", 0.3394, 0.169, 0.6214], ["Ga", 0.5001, 0.5029, 0.6221], ["Ga", 0.6613, 0.8278, 0.6222], ["Ga", 0.504, 0.0001, 0.6236], ["Ga", 0.6701, 0.3403, 0.6192], ["Ga", 0.8352, 0.6619, 0.6203], ["Ga", 0.8346, 0.1697, 0.6146], ["N", 0.1728, 0.6734, 0.609], ["N", 0.3382, 0.0025, 0.6081], ["N", 0.1658, 0.1634, 0.6085], ["N", 0.3326, 0.4993, 0.6072], ["N", 0.5007, 0.8339, 0.6074], ["N", 0.5005, 0.3377, 0.6069], ["N", 0.6695, 0.6665, 0.6075], ["N", 0.828, 0.9975, 0.608], ["N", 0.6671, 0.1699, 0.6075], ["N", 0.841, 0.5006, 0.6061], ["N", 0.001, 0.8322, 0.6081], ["N", 1.0, 0.336, 0.6063], ["Ga", 0.1679, 0.6684, 0.5656], ["Ga", 0.3334, 0.9995, 0.5651], ["Ga", 0.1669, 0.1661, 0.5649], ["Ga", 0.3337, 0.5006, 0.5644], ["Ga", 0.4994, 0.8332, 0.5646], ["Ga", 0.4992, 0.3342, 0.5641], ["Ga", 0.667, 0.6663, 0.5644], ["Ga", 0.8325, 0.9977, 0.5639], ["Ga", 0.6646, 0.1665, 0.5637], ["Ga", 0.8355, 0.5005, 0.5639], ["Ga", 0.0011, 0.833, 0.5649], ["Ga", 0.0015, 0.336, 0.5634], ["N", 0.0, 0.5, 0.5501], ["N", 0.1667, 0.8333, 0.5501], ["N", 0.0, 0.0, 0.5501], ["N", 0.1667, 0.3333, 0.5501], ["N", 0.3333, 0.6667, 0.5501], ["N", 0.3333, 0.1667, 0.5501], ["N", 0.5, 0.5, 0.5501], ["N", 0.6667, 0.8333, 0.5501], ["N", 0.5, 0.0, 0.5501], ["N", 0.6667, 0.3333, 0.5501], ["N", 0.8333, 0.6667, 0.5501], ["N", 0.8333, 0.1667, 0.5501], ["Ga", 0.0, 0.5, 0.5068], ["Ga", 0.1667, 0.8333, 0.5068], ["Ga", 0.0, 0.0, 0.5068], ["Ga", 0.1667, 0.3333, 0.5068], ["Ga", 0.3333, 0.6667, 0.5068], ["Ga", 0.3333, 0.1667, 0.5068], ["Ga", 0.5, 0.5, 0.5068], ["Ga", 0.6667, 0.8333, 0.5068], ["Ga", 0.5, 0.0, 0.5068], ["Ga", 0.6667, 0.3333, 0.5068], ["Ga", 0.8333, 0.6667, 0.5068], ["Ga", 0.8333, 0.1667, 0.5068], ["N", 0.1667, 0.6667, 0.4926], ["N", 0.3333, 1.0, 0.4926], ["N", 0.1667, 0.1667, 0.4926], ["N", 0.3333, 0.5, 0.4926], ["N", 0.5, 0.8333, 0.4926], ["N", 0.5, 0.3333, 0.4926], ["N", 0.6667, 0.6667, 0.4926], ["N", 0.8333, 1.0, 0.4926], ["N", 0.6667, 0.1667, 0.4926], ["N", 0.8333, 0.5, 0.4926], ["N", 0.0, 0.8333, 0.4926], ["N", 1.0, 0.3333, 0.4926], ["Ga", 0.1667, 0.6667, 0.4492], ["Ga", 0.3333, 1.0, 0.4492], ["Ga", 0.1667, 0.1667, 0.4492], ["Ga", 0.3333, 0.5, 0.4492], ["Ga", 0.5, 0.8333, 0.4492], ["Ga", 0.5, 0.3333, 0.4492], ["Ga", 0.6667, 0.6667, 0.4492], ["Ga", 0.8333, 1.0, 0.4492], ["Ga", 0.6667, 0.1667, 0.4492], ["Ga", 0.8333, 0.5, 0.4492], ["Ga", 0.0, 0.8333, 0.4492], ["Ga", 1.0, 0.3333, 0.4492], ["N", 0.0, 0.5, 0.435], ["N", 0.1667, 0.8333, 0.435], ["N", 0.0, 0.0, 0.435], ["N", 0.1667, 0.3333, 0.435], ["N", 0.3333, 0.6667, 0.435], ["N", 0.3333, 0.1667, 0.435], ["N", 0.5, 0.5, 0.435], ["N", 0.6667, 0.8333, 0.435], ["N", 0.5, 0.0, 0.435], ["N", 0.6667, 0.3333, 0.435], ["N", 0.8333, 0.6667, 0.435], ["N", 0.8333, 0.1667, 0.435], ["Ga", 0.0, 0.5, 0.3916], ["Ga", 0.1667, 0.8333, 0.3916], ["Ga", 0.0, 0.0, 0.3916], ["Ga", 0.1667, 0.3333, 0.3916], ["Ga", 0.3333, 0.6667, 0.3916], ["Ga", 0.3333, 0.1667, 0.3916], ["Ga", 0.5, 0.5, 0.3916], ["Ga", 0.6667, 0.8333, 0.3916], ["Ga", 0.5, 0.0, 0.3916], ["Ga", 0.6667, 0.3333, 0.3916], ["Ga", 0.8333, 0.6667, 0.3916], ["Ga", 0.8333, 0.1667, 0.3916], ["N", 0.1667, 0.6667, 0.3774], ["N", 0.3333, 1.0, 0.3774], ["N", 0.1667, 0.1667, 0.3774], ["N", 0.3333, 0.5, 0.3774], ["N", 0.5, 0.8333, 0.3774], ["N", 0.5, 0.3333, 0.3774], ["N", 0.6667, 0.6667, 0.3774], ["N", 0.8333, 1.0, 0.3774], ["N", 0.6667, 0.1667, 0.3774], ["N", 0.8333, 0.5, 0.3774], ["N", 0.0, 0.8333, 0.3774], ["N", 1.0, 0.3333, 0.3774], ["H", 0.3333, 1.0, 0.3548], ["H", 0.1667, 0.1667, 0.3548], ["H", 0.3333, 0.5, 0.3548], ["H", 0.5, 0.8333, 0.3548], ["H", 0.6667, 0.6667, 0.3548], ["H", 0.6667, 0.1667, 0.3548], ["H", 0.8333, 0.5, 0.3548], ["H", 0.0, 0.8333, 0.3548], ["H", 1.0, 0.3333, 0.3548], ["Ga", 0.9945, 0.4911, 0.9986], ["Ga", 0.1769, 0.8356, 0.0047], ["Ga", 0.998, 0.0031, 0.0006], ["Ga", 0.1675, 0.322, 0.9995], ["Ga", 0.3261, 0.6627, 0.9999], ["Ga", 0.3351, 0.1618, 0.0002], ["Ga", 0.4953, 0.4984, 0.9992], ["Ga", 0.6655, 0.8353, 0.9994], ["Ga", 0.4994, 0.0029, 0.0009], ["Ga", 0.6641, 0.3374, 0.9996], ["Ga", 0.8344, 0.6681, 0.9988], ["Ga", 0.8282, 0.1642, 0.0028], ["N", 0.1581, 0.6573, 0.0151], ["N", 0.3384, 0.0027, 0.0173], ["N", 0.168, 0.161, 0.0153], ["N", 0.3276, 0.4968, 0.0135], ["N", 0.4951, 0.8312, 0.0132], ["N", 0.4984, 0.3349, 0.0142], ["N", 0.6654, 0.6662, 0.0134], ["N", 0.8311, 0.9989, 0.0154], ["N", 0.6655, 0.1724, 0.0154], ["N", 0.8341, 0.501, 0.0133], ["N", 0.0042, 0.836, 0.0129], ["N", 0.0018, 0.3288, 0.0133], ["Ga", 0.1653, 0.6642, 0.0579], ["Ga", 0.335, 0.0017, 0.0591], ["Ga", 0.1673, 0.166, 0.0578], ["Ga", 0.3327, 0.4994, 0.057], ["Ga", 0.4994, 0.8331, 0.057], ["Ga", 0.4999, 0.3336, 0.0572], ["Ga", 0.6662, 0.6663, 0.0568], ["Ga", 0.8328, 0.9995, 0.058], ["Ga", 0.666, 0.168, 0.058], ["Ga", 0.8335, 0.5001, 0.0569], ["Ga", 0.9999, 0.8337, 0.0572], ["Ga", 0.0011, 0.3333, 0.0571], ["N", 0.0, 0.5, 0.0718], ["N", 0.1667, 0.8333, 0.0718], ["N", 0.0, 0.0, 0.0718], ["N", 0.1667, 0.3333, 0.0718], ["N", 0.3333, 0.6667, 0.0718], ["N", 0.3333, 0.1667, 0.0718], ["N", 0.5, 0.5, 0.0718], ["N", 0.6667, 0.8333, 0.0718], ["N", 0.5, 0.0, 0.0718], ["N", 0.6667, 0.3333, 0.0718], ["N", 0.8333, 0.6667, 0.0718], ["N", 0.8333, 0.1667, 0.0718], ["Ga", 0.0, 0.5, 0.1151], ["Ga", 0.1667, 0.8333, 0.1151], ["Ga", 0.0, 0.0, 0.1151], ["Ga", 0.1667, 0.3333, 0.1151], ["Ga", 0.3333, 0.6667, 0.1151], ["Ga", 0.3333, 0.1667, 0.1151], ["Ga", 0.5, 0.5, 0.1151], ["Ga", 0.6667, 0.8333, 0.1151], ["Ga", 0.5, 0.0, 0.1151], ["Ga", 0.6667, 0.3333, 0.1151], ["Ga", 0.8333, 0.6667, 0.1151], ["Ga", 0.8333, 0.1667, 0.1151], ["N", 0.1667, 0.6667, 0.1293], ["N", 0.3333, 1.0, 0.1293], ["N", 0.1667, 0.1667, 0.1293], ["N", 0.3333, 0.5, 0.1293], ["N", 0.5, 0.8333, 0.1293], ["N", 0.5, 0.3333, 0.1293], ["N", 0.6667, 0.6667, 0.1293], ["N", 0.8333, 1.0, 0.1293], ["N", 0.6667, 0.1667, 0.1293], ["N", 0.8333, 0.5, 0.1293], ["N", 0.0, 0.8333, 0.1293], ["N", 1.0, 0.3333, 0.1293], ["Ga", 0.1667, 0.6667, 0.1727], ["Ga", 0.3333, 1.0, 0.1727], ["Ga", 0.1667, 0.1667, 0.1727], ["Ga", 0.3333, 0.5, 0.1727], ["Ga", 0.5, 0.8333, 0.1727], ["Ga", 0.5, 0.3333, 0.1727], ["Ga", 0.6667, 0.6667, 0.1727], ["Ga", 0.8333, 1.0, 0.1727], ["Ga", 0.6667, 0.1667, 0.1727], ["Ga", 0.8333, 0.5, 0.1727], ["Ga", 0.0, 0.8333, 0.1727], ["Ga", 1.0, 0.3333, 0.1727], ["N", 0.0, 0.5, 0.1869], ["N", 0.1667, 0.8333, 0.1869], ["N", 0.0, 0.0, 0.1869], ["N", 0.1667, 0.3333, 0.1869], ["N", 0.3333, 0.6667, 0.1869], ["N", 0.3333, 0.1667, 0.1869], ["N", 0.5, 0.5, 0.1869], ["N", 0.6667, 0.8333, 0.1869], ["N", 0.5, 0.0, 0.1869], ["N", 0.6667, 0.3333, 0.1869], ["N", 0.8333, 0.6667, 0.1869], ["N", 0.8333, 0.1667, 0.1869], ["Ga", 0.0, 0.5, 0.2303], ["Ga", 0.1667, 0.8333, 0.2303], ["Ga", 0.0, 0.0, 0.2303], ["Ga", 0.1667, 0.3333, 0.2303], ["Ga", 0.3333, 0.6667, 0.2303], ["Ga", 0.3333, 0.1667, 0.2303], ["Ga", 0.5, 0.5, 0.2303], ["Ga", 0.6667, 0.8333, 0.2303], ["Ga", 0.5, 0.0, 0.2303], ["Ga", 0.6667, 0.3333, 0.2303], ["Ga", 0.8333, 0.6667, 0.2303], ["Ga", 0.8333, 0.1667, 0.2303], ["N", 0.1667, 0.6667, 0.2444], ["N", 0.3333, 1.0, 0.2444], ["N", 0.1667, 0.1667, 0.2444], ["N", 0.3333, 0.5, 0.2444], ["N", 0.5, 0.8333, 0.2444], ["N", 0.5, 0.3333, 0.2444], ["N", 0.6667, 0.6667, 0.2444], ["N", 0.8333, 1.0, 0.2444], ["N", 0.6667, 0.1667, 0.2444], ["N", 0.8333, 0.5, 0.2444], ["N", 0.0, 0.8333, 0.2444], ["N", 1.0, 0.3333, 0.2444], ["H", 0.3333, 1.0, 0.2671], ["H", 0.1667, 0.1667, 0.2671], ["H", 0.3333, 0.5, 0.2671], ["H", 0.5, 0.8333, 0.2671], ["H", 0.6667, 0.6667, 0.2671], ["H", 0.6667, 0.1667, 0.2671], ["H", 0.8333, 0.5, 0.2671], ["H", 0.0, 0.8333, 0.2671], ["H", 1.0, 0.3333, 0.2671], ["O", 0.8371, 0.4676, 0.9196], ["O", 0.4611, 0.1927, 0.7224], ["O", 0.5442, 0.5065, 0.7334], ["B", 0.0922, 0.1452, 0.9414], ["O", 0.8468, 0.442, 0.7737], ["Lu", 0.1784, 0.7412, 0.7467], ["O", 0.0207, 0.189, 0.92], ["O", 0.8439, 0.6334, 0.661], ["O", 0.3644, 0.8967, 0.727], ["O", 0.8091, 0.6759, 0.7858], ["B", 0.4956, 0.6551, 0.6733], ["O", 0.5257, 0.4226, 0.852], ["O", 0.1622, 0.0853, 0.9236], ["O", 0.4758, 0.4968, 0.9587], ["O", 0.9094, 0.0619, 0.7275], ["B", 0.0403, 0.0739, 0.7356], ["O", 0.2801, 0.1084, 0.8676], ["O", 0.1289, 0.3152, 0.66], ["O", 0.2757, 0.846, 0.9696], ["O", 0.9615, 0.5443, 0.8497], ["O", 0.4907, 0.9175, 0.7938], ["O", 0.0989, 0.823, 0.8413], ["O", 0.3543, 0.1871, 0.6627], ["B", 0.2092, 0.9981, 0.7891], ["O", 0.1842, 0.2785, 0.9593], ["O", 0.6584, 0.2135, 0.7893], ["O", 0.5252, 0.0125, 0.6632], ["Lu", 0.6246, 0.5611, 0.811], ["Lu", 0.7004, 0.8861, 0.7045], ["Lu", 0.793, 0.616, 0.7417], ["B", 0.0262, 0.8511, 0.8619], ["Lu", 0.3435, 0.2655, 0.7528], ["O", 0.364, 0.6479, 0.6631], ["Lu", 0.6118, 0.074, 0.826], ["O", 0.4408, 0.382, 0.7908], ["B", 0.2076, 0.4021, 0.8248], ["O", 0.5499, 0.7037, 0.8959], ["O", 0.8222, 0.8415, 0.9107], ["Lu", 0.3968, 0.6986, 0.7988], ["Lu", 0.1915, 0.4427, 0.9281], ["O", 0.3073, 0.9124, 0.8816], ["Lu", 0.5076, 0.3705, 0.6936], ["O", 0.1256, 0.3481, 0.8005], ["O", 0.5483, 0.6935, 0.8309], ["Lu", 0.0305, 0.4215, 0.7689], ["Lu", 0.3698, 0.9795, 0.9278], ["Lu", 0.8049, 0.0177, 0.9262], ["B", 0.6736, 0.1325, 0.9492], ["B", 0.6231, 0.188, 0.8969], ["O", 0.0352, 0.5118, 0.6631], ["Lu", 0.5076, 0.0545, 0.7566], ["O", 0.7827, 0.0162, 0.8274], ["O", 0.5046, 0.1835, 0.9073], ["O", 0.0391, 0.4711, 0.9065], ["B", 0.3321, 0.02, 0.8632], ["O", 0.9867, 0.0256, 0.9597], ["O", 0.0971, 0.0199, 0.7164], ["B", 0.9546, 0.4637, 0.929], ["O", 0.8884, 0.1802, 0.7703], ["O", 0.3128, 0.6352, 0.8946], ["O", 0.979, 0.1927, 0.8516], ["B", 0.7404, 0.3571, 0.793], ["O", 0.4223, 0.0565, 0.8393], ["O", 0.8415, 0.6887, 0.9584], ["B", 0.5, 0.6026, 0.7344], ["O", 0.3562, 0.1386, 0.9615], ["O", 0.5451, 0.0565, 0.9609], ["O", 0.7406, 0.4818, 0.7031], ["B", 0.4453, 0.7412, 0.9031], ["Lu", 0.9811, 0.8184, 0.6899], ["Lu", 0.1812, 0.4932, 0.688], ["O", 0.302, 0.37, 0.9015], ["O", 0.2429, 0.3175, 0.8412], ["Lu", 0.1327, 0.6788, 0.878], ["O", 0.179, 0.8765, 0.6648], ["Lu", 0.3735, 0.0125, 0.6889], ["O", 0.6968, 0.1565, 0.9188], ["O", 0.1323, 0.5256, 0.7308], ["O", 0.1546, 0.6278, 0.7878], ["Lu", 0.6529, 0.6718, 0.936], ["O", 0.7717, 0.0228, 0.8787], ["O", 0.2674, 0.5384, 0.8332], ["O", 0.6598, 0.365, 0.9585], ["O", 0.2918, 0.3292, 0.71], ["O", 0.676, 0.2262, 0.8693], ["O", 0.3458, 0.0904, 0.7782], ["Lu", 0.4165, 0.3055, 0.9314], ["O", 0.0007, 0.7093, 0.7258], ["Lu", 0.4088, 0.5206, 0.8654], ["O", 0.9891, 0.4565, 0.9578], ["Lu", 0.3841, 0.2319, 0.8261], ["O", 0.1555, 0.7399, 0.9282], ["B", 0.8282, 0.1005, 0.7464], ["O", 0.4687, 0.6447, 0.76], ["O", 0.7815, 0.6592, 0.8475], ["Lu", 0.9785, 0.667, 0.8101], ["Lu", 0.0062, 0.1233, 0.805], ["O", 0.6702, 0.3832, 0.6583], ["O", 0.2686, 0.6333, 0.9587], ["O", 0.4992, 0.674, 0.7071], ["O", 0.502, 0.5313, 0.6634], ["B", 0.8471, 0.0862, 0.854], ["B", 0.2274, 0.7291, 0.9513], ["O", 0.6936, 0.0412, 0.7365], ["Lu", 0.7518, 0.4645, 0.865], ["O", 0.9798, 0.9461, 0.8589], ["B", 0.7145, 0.4406, 0.9334], ["O", 0.0097, 0.7808, 0.8886], ["O", 0.1099, 0.1483, 0.7593], ["Lu", 0.1294, 0.1646, 0.8794], ["O", 0.1651, 0.0663, 0.8083], ["O", 0.1366, 0.8634, 0.7804], ["O", 0.6738, 0.8471, 0.9595], ["O", 0.7132, 0.4143, 0.8168], ["O", 0.9704, 0.9842, 0.6624], ["O", 0.7965, 0.7784, 0.7157], ["B", 0.7645, 0.5018, 0.674], ["O", 0.7945, 0.156, 0.9626], ["Lu", 0.1659, 0.1685, 0.68], ["Lu", 0.7412, 0.8138, 0.8628], ["Lu", 0.0005, 0.8512, 0.9306], ["O", 0.4763, 0.8594, 0.9169], ["O", 0.637, 0.4757, 0.915], ["O", 0.6215, 0.7878, 0.6623]]}, "definitions": "The barrier for holes is the channel's valence edge less the insulator's, and that for electrons is the insulator's conduction edge less the channel's. By our own rule, the glass's valence edge passes over one filled level for every 20 anions, which in oxides usually puts it 0.2 to 0.7 eV under the highest, and with nitrogen can put it further. Its conduction edge passes over up to as many empty levels that are spread over fewer than ten atoms.", "run_times": ["r²SCAN and HSE06 on the channel's crystal (4 atoms): 11 s on 16 vCPUs (Intel Xeon).", "melt, quench and vibrations of the glass with PET-MAD, 6 runs (110 atoms): 1,332 to 1,595 s each on 4 vCPUs (Intel Xeon).", "r²SCAN relaxation of the glass in the DFT code, 6 runs (110 atoms): 280 to 858 s each on 16 vCPUs (AMD EPYC, Intel Xeon).", "levels of the glass in the DFT code, once with HSE06 and twice with dielectric-dependent PBE0, 6 runs (110 atoms): 381 to 965 s each on 16 vCPUs (AMD EPYC).", "melt and quench of the insulator on the channel with PET-MAD, 10 runs (292 atoms): 625 to 1,617 s each on 16 vCPUs (AMD EPYC, Intel Xeon).", "r²SCAN relaxation of the stack in the DFT code, 10 runs (382 atoms): 405 to 1,463 s each on 16 vCPUs (AMD EPYC, Intel Xeon)."]}